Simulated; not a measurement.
{"formula": "YSc(AsO4)2", "space_group": "I-4m2", "property": "Pockels effect", "method": {"name": "r²SCAN perturbation theory for χ⁽²⁾, the Raman tensors, the Born charges and the vibrations at Γ, in a clamped cell at 0 K and at low optical frequency", "program": "The DFT code, with our own scripts for combining those by Veithen, Gonze and Ghosez's formula", "known_error": "In our tests on ten bulk crystals with gaps over 1.5 eV in r²SCAN, a main entry was typically 16% from the measured one and 0.6 to 1.3 times it, but three or four times off against films of AlN and GaN, and other entries were rougher."}, "notes": ["r is in Voigt's notation, with x, y and z along a, b and c. Symmetry gives the entries that aren't listed, and all change sign in the inverted crystal.", "Each largest value is over all polarisations of the light and directions of the field. The field's sense, which isn't given, is the one that makes r positive, and its parts' signs follow that.", "A field E changes the refractive index n by −n³rE/2.", "A direction in square brackets is a lattice vector's.", "The remaining notes are on the crystal's structure and ground state.", "The gap in r²SCAN is typically 20 to 30% too narrow, by our tests."], "structure": {"cell": {"a": 6.917, "c": 6.192}, "sites": [["Y", "2a", 0, 0, 0], ["Sc", "2c", 0, 0.5, 0.25], ["As", "2b", 0, 0, 0.5], ["As", "2d", 0, 0.5, 0.75], ["O", "8i", 0.1878, 0, 0.6749], ["O", "8i", 0.3205, 0, 0.0669]], "relaxed_in": "r²SCAN", "starting_structure": "a calculated one from the Alexandria database"}, "values": {"largest_r_pm_per_V": 1.88, "largest_n3r_pm_per_V": 12.7, "largest_n3r_over_the_permittivity_along_the_field_pm_per_V": 1.09, "of_the_largest_r": {"light_polarised": "at θ = 59° from z and φ = 0° from x", "field": "at θ = 47° from z and φ = 0° from x", "electrons_part_pm_per_V": 0.45, "ions_part_pm_per_V": 1.43, "clamped_permittivity_along_the_field": 12.4, "vibrations_that_give_most": [{"frequency_cm-1": 222, "part_pm_per_V": 0.54, "kinetic_energy": "58% on Sc, 16% on O, 13% on As and 13% on Y"}, {"frequency_cm-1": 232, "part_pm_per_V": 0.53, "kinetic_energy": "41% on Sc, 38% on O and 20% on As"}, {"frequency_cm-1": 826, "part_pm_per_V": 0.34, "kinetic_energy": "81% on O and 19% on As"}]}, "of_the_largest_n3r_over_the_permittivity": {"light_polarised": "along [101]", "field": "at θ = 67° from z and φ = 0° from x", "refractive_index": 1.907, "r_pm_per_V": 1.8, "electrons_part_pm_per_V": 0.42, "ions_part_pm_per_V": 1.37, "clamped_permittivity_along_the_field": 11.5, "vibrations_that_give_most": [{"frequency_cm-1": 222, "part_pm_per_V": 0.77, "kinetic_energy": "58% on Sc, 16% on O, 13% on As and 13% on Y"}, {"frequency_cm-1": 775, "part_pm_per_V": 0.38, "kinetic_energy": "81% on O and 19% on As"}]}, "r_pm_per_V": {"r13": 1.75, "r51": 1.55}, "electrons_parts_pm_per_V": {"r13": 0.42, "r51": 0.36}, "ions_parts_pm_per_V": {"r13": 1.33, "r51": 1.19}, "refractive_indices_for_light_polarised": {"across c": 1.849, "along c": 1.987}}, "ground_state": {"method": "r²SCAN", "program": "dft", "energy_above_hull_meV_per_atom": 19, "magnetic_order": "none"}, "notes_on_the_results": {"notes": ["The electrons' response keeps r²SCAN's own gap, which is about 4.7 eV on its k-mesh, though a mesh can miss the band edges. The cell is clamped, as above its acoustic resonances, so the part that a piezoelectric strain adds is left out.", "The product n³r is largest for about the same light and field as r."]}, "run_times": {"this_property": ["r²SCAN DFPT Raman tensors and χ⁽²⁾ with their ground state (12 atoms, 3×3×3 k-mesh, 4×4×4 k-mesh for the density and further k-points of its own for the field's response): 47 s on 16 vCPUs (Intel Xeon).", "r²SCAN DFPT Γ-point phonons, permittivity and Born charges with their ground state (12 atoms, 4×4×4 k-mesh, further k-points of its own for the field's response): 18 s on 16 vCPUs (AMD EPYC).", "Together these used 17 vCPU-minutes."]}}